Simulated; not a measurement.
{"formula": "Ag5MgCl12", "space_group": "C2/m", "property": "orbital make-up of the electronic states", "method": {"name": "r²SCAN+rVV10, with Löwdin's projections of the states", "program": "our DFT code", "known_error": "In our tests on 61 crystals, our DFT code and VASP agreed within 0.05 eV on a centre and 1 point on a share nine times in ten, but another choice of orbitals often changes a share by 10 to 60% of itself, and typically moves a centre by 0.1 eV, or by 0.3 for an early metal's d and 0.7 for a metal's p."}, "notes": ["Our DFT code projects the states on free atoms' orbitals, made orthogonal by Löwdin's method, and our own script averages over energy, so counts and shares are approximate.", "A shell's centre is the mean energy of the middle 80% of its filled states, over all its element's atoms, and its marks are the means around their 10% and 90% points. Its count includes its share of the bonds, so a formally empty shell has one too.", "Energies are from the valence-band top, and states are counted down to −12 eV, or −17 for Cl 3p. A shell may have gaps between its marks, so its centre is a mean and needn't be a level. Weight in a distant band can pull a mark far out, and the centre too.", "The shares of the highest filled and the lowest empty state are means over any states that are degenerate with them. Those within 0.3 eV can differ, since a flatter band nearby can outweigh that state.", "The rest of the states lies in shells that aren't named, such as most elements' outer s, or in no orbital, as between the atoms. Most metals' empty p shells aren't projected on, so their neighbours' counts and shares take in part of that weight.", "The remaining notes are on the crystal's structure and ground state.", "Without a U, the gap in r²SCAN+rVV10 of a compound with moments on an open d shell can be several times too narrow.", "r²SCAN+rVV10 can choose the wrong magnetic order, or give one to a crystal that really has none."], "caution": "The crystal's structure or ground state is in some doubt; see the notes after the results.", "structure": {"cell": {"a": 6.313, "b": 11.602, "c": 11.61, "beta": 101.58}, "sites": [["Ag", "2a", 0, 0, 0], ["Ag", "4g", 0, 0.3332, 0], ["Ag", "4h", 0, 0.1606, 0.5], ["Mg", "2d", 0, 0.5, 0.5], ["Cl", "4i", 0.2385, 0, 0.6293], ["Cl", "4i", 0.3539, 0, 0.127], ["Cl", "8j", 0.1459, 0.1672, 0.8729], ["Cl", "8j", 0.2244, 0.3428, 0.6197]], "relaxed_in": "r²SCAN+rVV10", "starting_structure": "a calculated one from the Alexandria database"}, "values": {"filled_shells": {"Ag 4d": {"electrons_per_atom": 9.5, "centre_eV": -3.25, "lower_mark_eV": -4.7, "upper_mark_eV": -1.2}, "Cl 3p": {"electrons_per_atom": 5.5, "centre_eV": -2.53, "lower_mark_eV": -4.5, "upper_mark_eV": -0.6}}, "shares_within_0.3_eV_of_the_valence_band_top_percent": {"Cl 3p": 70, "Ag 4d": 29, "the rest": 1}, "shares_within_0.3_eV_of_the_conduction_band_bottom_percent": {"Cl 3p": 62, "Ag 4d": 36, "the rest": 2}, "shares_of_the_highest_filled_state_percent": {"Cl 3p": 71, "Ag 4d": 29}, "shares_of_the_lowest_empty_state_percent": {"Cl 3p": 60, "Ag 4d": 36, "the rest": 4}, "other_spins_edge_below_the_valence_band_top_eV": 0.08, "other_spins_edge_above_the_conduction_band_bottom_eV": 0.07, "top_and_bottom_have_opposite_spins": true}, "ground_state": {"method": "r²SCAN+rVV10", "program": "our DFT code", "energy_above_hull_meV_per_atom": 46, "magnetic_order": "ferrimagnetic", "kind_of_order_is_decided_in_this_method": false}, "notes_on_the_results": {"notes": ["The remaining notes are on the crystal's structure and ground state.", "The magnetic order is undecided, since the lowest states are too close to rank with confidence."]}, "run_times": {"this_property": ["Our DFT code, r²SCAN+rVV10 single point with density of states (18 atoms, 108 k-points, 500-point k-mesh for the density of states, spin-polarised): 6.3 min on 16 vCPUs (Intel Xeon)."]}}